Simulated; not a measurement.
{"formula": "Ag3SiF7", "space_group": "Cm", "property": "refractive index and optical absorption", "method": {"name": "r²SCAN by independent particles, moved to HSE06's gap, without excitons, local fields, phonons or spin–orbit coupling", "program": "dft", "known_error": "In our tests on 54 crystals with direct gaps over 1.2 eV, it missed the refractive index measured below the gap by 3% on average, while Abbe numbers were about a quarter too high, and absorption near the edge was often only half the measured."}, "notes": ["The onsets share the error of HSE06's gap. In our tests on 80 compounds of Cu or Ag, HSE06 missed the measured gap by 0.35 eV on average, and was usually too narrow.", "The remaining notes are on the crystal's structure and ground state.", "r²SCAN puts Cu's and Ag's filled d levels too high, so such a compound's gap is typically 1 to 2 eV too narrow, and can close."], "caution": "Some of these results are doubtful; see the notes after them.", "structure": {"cell": {"a": 7.152, "b": 7.198, "c": 5.945, "beta": 111.52}, "sites": [["Ag", "2a", 0, 0, 0], ["Ag", "4b", 0.0599, 0.2254, 0.4437], ["Si", "2a", 0.5027, 0, 0.9668], ["F", "2a", -0.0767, 0, 0.5881], ["F", "2a", 0.3993, 0, 0.1877], ["F", "2a", 0.6093, 0, 0.7573], ["F", "4b", 0.168, 0.3337, 0.1284], ["F", "4b", 0.3427, 0.1677, 0.8193]], "relaxed_in": "r²SCAN", "starting_structure": "a calculated one from the Alexandria database"}, "values": {"refractive_index_at_long_wavelengths": 1.65, "electronic_permittivity": 2.72, "refractive_index_at_589_nm": 1.68, "refractive_index_at_589_nm_by_polarisation": {"perpendicular to the bc plane": 1.63, "along b": 1.68, "along c": 1.72}, "birefringence_at_long_wavelengths": 0.072, "birefringence_at_589_nm": 0.086, "abbe_number": 31, "onset_of_direct_absorption_at_1_per_μm_eV": 3.71, "onset_above_band_gap_eV": 0.65, "onset_of_direct_absorption_at_10_per_μm_eV": 4.63, "direct_absorption_at_589_nm_per_μm": 0, "efficiency_of_an_ideal_solar_cell_0.5_μm_thick_by_direct_absorption_percent": 0.6}, "ground_state": {"method": "r²SCAN", "program": "dft", "energy_above_hull_meV_per_atom": 26, "magnetic_order": "none"}, "notes_on_the_results": {"notes": ["Every transition is moved up by 1.41 eV, which makes the least direct gap 3.38 eV, as in HSE06. The band gap in HSE06 is 3.06 eV, and without phonons nothing is absorbed between the two.", "The transition across r²SCAN's least direct gap, at Γ, is forbidden or nearly so: its Kane energy 2|p|²/m is under 0.01 eV. No transition at that point up to 3.0 eV higher has a mean Kane energy of 1 eV.", "Direct absorption that is under 1 per μm, but can still matter in a thick piece, begins at the least direct gap of 3.38 eV.", "Some polarisation reaches 1 per μm at 3.65 eV, and at 3.78 eV all of them do, a spread of 0.13 eV. The first polarisation lies at 24° from c and the last at 37° from a, 82° apart.", "Up to 10 eV, the mean ε₂, smoothed, has peaks of 1.1 at 4.9 eV and 1.3 at 8.3 eV.", "Sunlight (AM1.5G) offers 1.6 mA/cm² above the band gap of 3.06 eV, of which a film 500 nm thick on a mirror, with no reflection at its front, absorbs 0.3 by direct transitions. With only the radiative loss of a perfect absorber with that gap, a film's efficiency would be 0.6%. With so indirect a gap a real film also absorbs with a phonon's help, as silicon does, and could be far more efficient.", "Spin–orbit coupling, which is left out, narrows the band gap by 0.08 eV, and may move the onsets by as much.", "The remaining notes are on the crystal's structure and ground state.", "The crystal's relaxation moved far from the starting structure."]}, "run_times": {"this_property": ["HSE06 single point with band energies (11 atoms, 75 k-points, bands at 5 k-points): 28 s on 16 vCPUs (AMD EPYC).", "r²SCAN single point with independent-particle optics, 2 runs (11 atoms, 147 k-points): 21 s (1 k-point for the optics, 16 empty bands) and 4.0 min (32 empty bands) on 4 vCPUs (AMD EPYC).", "Together these used 25 vCPU-minutes."]}}